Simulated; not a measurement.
{"formula": "SrCu2O3", "space_group": "Cmmm", "property": "altermagnetism and spin splitting", "method": {"name": "r²SCAN", "program": "dft", "known_error": "Its classing of a given order agreed with a second analysis for all 137 antiferromagnets in our tests, so it is as sure as the calculated order and structure."}, "notes": ["These values belong to the calculated collinear order, which may well not be the real one, and another order would have others.", "In the calculated order, spins are opposed in half of the Cu–Cu pairs at 2.77 Å and in all at 3.50 Å. The real crystal's pattern can be another.", "The remaining notes are on the crystal's structure and ground state.", "The measured crystal that matches it was made under high pressure, and may be only metastable at normal pressure.", "r²SCAN can choose the wrong magnetic order, or give one to a crystal that really has none."], "caution": "The crystal's structure or ground state is in some doubt; see the notes after the results.", "structure": {"cell": {"a": 3.92, "b": 11.526, "c": 3.504}, "sites": [["Sr", "2a", 0, 0, 0], ["Cu", "4j", 0, 0.3347, 0.5], ["O", "2c", 0.5, 0, 0.5], ["O", "4j", 0, 0.1703, 0.5]], "relaxed_in": "r²SCAN", "starting_structure": "a calculated one from the Materials Project"}, "values": {"is_altermagnet": false, "largest_spin_moment_within_a_sphere_μB": 0.51}, "ground_state": {"method": "r²SCAN", "program": "dft", "energy_above_hull_meV_per_atom": 8, "magnetic_order": "antiferromagnetic"}, "notes_on_the_results": {"notes": ["It isn't an altermagnet, since a translation takes one spin's atoms to the other's, which makes the two spins' bands the same at every k-point. None of the orders that were searched is one.", "The remaining notes are on the crystal's structure and ground state.", "The crystal's relaxation began in space group Pmmn with 12 atoms in the primitive cell, and ended within 0.03 Å of the higher symmetry of space group Cmmm.", "Without a U, the gap in r²SCAN of a compound with moments on an open d shell can be several times too narrow."]}}